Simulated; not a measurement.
{"formula": "HfCoPdAl", "space_group": "F-43m", "property": "relaxed structure and formation energy", "method": {"name": "r²SCAN", "program": "dft", "known_error": "On magnetic metals in our tests, it missed measured formation enthalpies by 0.08 eV per atom and volumes by 2% on average. Its competing phases and elements may have used any of our builds. Put on one zero, their energies agreed within 0.13 meV per atom in nine of ten, but about one magnetic run in fifty ended in another state."}, "notes": ["A learned potential took the relaxation's first steps, and DFT finished it. No distortion of lower symmetry was looked for, except any that an order of spins or orbitals brings, so the crystal may be unstable against one.", "The values with spin–orbit coupling rest on a further run, with no atom moved and the spins started along c. All the others leave it out.", "The hull is built from a list of measured and predicted phases of these elements, in the same method. Most of those were relaxed by a learned potential and then loosely by DFT, which in a few left the potential's cell as it was.", "In our tests the cohesive energies of 22 transition metals missed by 0.4 eV per atom on average, and a compound carries its elements' errors in proportion.", "The states at the Fermi level are averaged over about 0.1 eV.", "Our list of phases has no other structure of this formula, so none was compared.", "r²SCAN puts the magnetic metals Cr, Fe and Co too low in energy beside many of their compounds, so one that has been made can seem unstable, most of all where that element is among its competing phases. In our tests, the formation energies of CoSb, Co₂P, Zr₂Co, HfCo₂, FeGe, FeSi and Cr₃Si lay about 0.1 to 0.2 eV per atom above measured ones, but those of Pt's alloys with Cr or Fe (CrPt₃, FePt, FePt₃ and Fe₃Pt) lay about as far below.", "r²SCAN can give a metal moments that are too large, or that the real one lacks, and can choose the wrong order."], "caution": "Some of these results are doubtful; see the notes after them.", "values": {"formation_energy_eV_per_atom": -0.662, "energy_above_hull_meV_per_atom": 33, "cohesive_energy_eV_per_atom": 5.36, "band_gap_eV": 0.0, "states_at_fermi_level_per_eV_per_atom": 0.35, "unenhanced_sommerfeld_coefficient_mJ_per_K2_per_mol_of_atoms": 0.82, "density_g_per_cm3": 10.11, "volume_Å3_per_atom": 15.23, "magnetic_order": "antiferromagnetic", "kind_of_order_is_decided_in_this_method": true, "net_moment_μB_per_formula_unit": 0.0, "formation_energy_with_spin_orbit_eV_per_atom": -0.663, "band_gap_with_spin_orbit_eV": 0.0, "states_at_fermi_level_with_spin_orbit_per_eV_per_atom": 0.34, "dimensions_of_bonding": 3, "is_polar": false, "nearest_neighbours_Å": {"Co–Al": 2.7, "Hf–Co": 2.7, "Hf–Pd": 2.7}, "neighbours": {"Hf": "4 Co at 2.70 Å, 4 Pd at 2.70 Å and 6 Al at 3.12 Å", "Co": "4 Hf at 2.70 Å, 4 Al at 2.70 Å and 6 Pd at 3.12 Å", "Pd": "4 Hf at 2.70 Å, 4 Al at 2.70 Å and 6 Co at 3.12 Å", "Al": "4 Co at 2.70 Å, 4 Pd at 2.70 Å and 6 Hf at 3.12 Å"}, "lowest_mixture_of_other_formulas": [{"formula": "Co2HfAl", "space_group": "Fm-3m", "share_of_atoms": 0.5, "formation_energy_eV_per_atom": -0.554, "structure_is_from": "the Materials Project"}, {"formula": "Pd2HfAl", "space_group": "Fm-3m", "share_of_atoms": 0.5, "formation_energy_eV_per_atom": -0.834, "structure_is_from": "the Materials Project"}], "energy_above_that_mixture_meV_per_atom": 33}, "structure": {"cell": {"a": 6.246}, "sites": [["Hf", "4a", 0, 0, 0], ["Co", "4c", 0.25, 0.25, 0.25], ["Pd", "4d", 0.75, 0.75, 0.75], ["Al", "4b", 0.5, 0.5, 0.5]], "relaxed_in": "r²SCAN", "before_relaxation": {"source": "a calculated one from the Open Quantum Materials Database", "space_group": "F-43m", "cell": {"a": 6.227}, "sites": [["Hf", "4a", 0, 0, 0], ["Co", "4c", 0.25, 0.25, 0.25], ["Pd", "4d", 0.75, 0.75, 0.75], ["Al", "4b", 0.5, 0.5, 0.5]]}}, "notes_on_the_results": {"notes": ["The formation energy is relative to hcp Hf, ferromagnetic fcc Co (lower in r²SCAN than its usual form), fcc Pd (ferromagnetic in r²SCAN, unlike the real metal; the moments lower that metal by about 10 meV per Pd atom) and fcc Al.", "In its magnetic order, a distortion strains the crystal by up to 1.7%, which is averaged out in the structure that is given."]}, "run_times": {"relaxation_and_ground_state": ["The learned potential PET-OMat, first guess at the structure, which DFT may not use (4 atoms): 10 s on 4 vCPUs (Intel Xeon).", "r²SCAN single point, 7 runs: from 4 s (4 atoms, 8×8×8 k-mesh, light settings) to 32 s (16 atoms, 128 k-points, spin-polarised, light settings) on 4 vCPUs (AMD EPYC), summing to 1.7 min.", "r²SCAN single point, 2 runs (spin-polarised): 27 s (8 atoms, 1,728 k-points) and 52 s (16 atoms, 864 k-points) on 16 vCPUs (AMD EPYC).", "r²SCAN relaxation (4 atoms, 9×9×9 k-mesh, spin-polarised, 5 steps): 13 s on 4 vCPUs (AMD EPYC).", "r²SCAN relaxation, 3 runs (spin-polarised): from 13 s (4 atoms, 15×15×15 k-mesh, 4 steps) to 38 s (8 atoms, 1,728 k-points, 4 steps) on 16 vCPUs (AMD EPYC), summing to 78 s.", "r²SCAN single point with band energies (16 atoms, 864 k-points, bands at 99 k-points, spin-polarised): 72 s on 16 vCPUs (AMD EPYC).", "r²SCAN single point with density of states (16 atoms, 75 k-points, 600-point k-mesh for the density of states, spin-polarised): 23 s on 16 vCPUs (AMD EPYC).", "r²SCAN+SOC single point with density of states (16 atoms, 75 k-points, 600-point k-mesh for the density of states): 32 s on 16 vCPUs (AMD EPYC).", "Together these used 84 vCPU-minutes."]}}